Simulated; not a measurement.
{"formula": "MgSeO4", "space_group": "Cmce", "property": "lattice thermal conductivity", "of": {"temperature_K": 300}, "method": {"name": "the phonons' Boltzmann equation with three-phonon, four-phonon and isotope scattering, and wave-like tunnelling between branches, on forces from r²SCAN", "program": "The DFT code, phono3py 4.13 and FourPhonon 1.3, with our own scripts for the force constants", "known_error": "In our test of r²SCAN near 300 K on 7 crystals with such strongly damped phonons, it was typically a factor of 1.4 from the measured value, and mostly too low."}, "notes": ["The crystal is taken as perfectly ordered, and any mixing of its elements on one kind of site, as in a solid solution, would usually lower the conductivity, and greatly if their masses differ widely.", "The conductivity is a mean over directions, for the perfect lattice as it is at 0 K, whether or not that survives to this temperature.", "The force constants were fitted to the forces in 58 randomly displaced supercells, with Born charges found by perturbation theory with r²SCAN.", "The strongest bonds set the cubic forces' share, which says little of a loosely held atom.", "The carriers' medians are weighted by the heat that each mode carries, and that of the free path needn't be the product of the other two. These medians follow whichever modes still carry the heat, so more scattering can raise them.", "Branches are counted from the lowest at each wavevector.", "The phonons' mesh has 294 wavevectors, and a listed mode's share of the heat is that of all its equivalent wavevectors together. The modes nearest Γ also stand for the longer waves that the mesh misses, so their shares, and those of the lowest frequencies, depend on the mesh. The four-phonon rates are sampled at random, so the lifetime and share of a mode that is scattered mostly that way can be far off.", "Tunnelling between branches is in the conductivity, and is left out of the shares of the heat and of the medians.", "An element's sites are numbered in the order in which the structure lists them.", "Wavevectors q are in the reciprocal axes of the conventional cell. After ≡ comes the shortest equivalent one.", "The remaining notes are on the crystal's structure and ground state.", "The gap in r²SCAN is typically 20 to 30% too narrow, by our tests."], "caution": "Some of these results are doubtful; see the notes after them.", "values": {"conductivity_W_per_m_K": 2.2, "conductivity_by_axis_W_per_m_K": {"a": 2.1, "b": 2.2, "c": 2.3}, "isotopically_pure_conductivity_W_per_m_K": 2.2, "conductivity_in_100_nm_grains_W_per_m_K": 2.0, "conductivity_by_axis_within_one_100_nm_grain_W_per_m_K": {"a": 2.0, "b": 1.9, "c": 2.0}, "frequency_below_which_heat_is_carried_in_100_nm_grains_cm-1": {"50%": 77, "90%": 303}, "percent_of_heat_by_the_lowest_three_branches_in_100_nm_grains": 55, "lattice_thermal_diffusivity_mm2_per_s": 0.86, "isochoric_heat_capacity_MJ_per_m3_K": 2.57, "heat_carriers": {"median_free_path_nm": 7.1, "median_speed_km_per_s": 3.0, "median_lifetime_ps": 2.3, "percent_of_heat_capacity_that_carries_half_the_heat": 1.0}, "frequency_below_which_heat_is_carried_cm-1": {"50%": 70, "90%": 281}, "percent_of_heat_by_frequency_cm-1": {"0 to 50": 29, "50 to 100": 38, "100 to 150": 12, "150 to 200": 6, "200 to 250": 3, "250 to 300": 4, "300 to 350": 2, "350 to 400": 2, "over 400": 5}, "percent_of_heat_by_branch": {"1": 22, "2": 23, "3": 16, "4": 3, "5": 3, "6": 4, "7 to 72": 29}, "modes_that_carry_the_most_heat": [{"branch": 2, "at": "q = (0, 0, 1/7)", "equivalent_wavevectors": 2, "frequency_cm-1": 27, "speed_km_per_s": 3.5, "lifetime_ps": 30, "percent_of_heat": 4.3}, {"branch": 2, "at": "q = (0, 1/3, 0)", "equivalent_wavevectors": 2, "frequency_cm-1": 30, "speed_km_per_s": 3.5, "lifetime_ps": 27, "percent_of_heat": 4.2}, {"branch": 3, "at": "q = (0, 1/3, 1/7)", "equivalent_wavevectors": 4, "frequency_cm-1": 71, "speed_km_per_s": 5.8, "lifetime_ps": 5.1, "percent_of_heat": 3.6}, {"branch": 3, "at": "q = (0, 1/3, 0)", "equivalent_wavevectors": 2, "frequency_cm-1": 57, "speed_km_per_s": 6.6, "lifetime_ps": 5.8, "percent_of_heat": 3.2}, {"branch": 1, "at": "q = (1/7, 0, 1/7)", "equivalent_wavevectors": 4, "frequency_cm-1": 29, "speed_km_per_s": 3.3, "lifetime_ps": 15, "percent_of_heat": 3.1}, {"branch": 3, "at": "q = (0, 0, 1/7)", "equivalent_wavevectors": 2, "frequency_cm-1": 50, "speed_km_per_s": 6.3, "lifetime_ps": 6.6, "percent_of_heat": 3.0}, {"branch": 3, "at": "q = (1/7, 1/3, 0)", "equivalent_wavevectors": 4, "frequency_cm-1": 60, "speed_km_per_s": 5.7, "lifetime_ps": 3.3, "percent_of_heat": 2.2}, {"branch": 2, "at": "q = (0, 1/3, 1/7)", "equivalent_wavevectors": 4, "frequency_cm-1": 45, "speed_km_per_s": 3.9, "lifetime_ps": 5.2, "percent_of_heat": 1.6}], "heat_capacity_weighted_anharmonic_linewidth_percent_of_frequency": 5.2, "cubic_forces_at_classical_thermal_displacements_percent_of_harmonic": 14, "four_phonon_percent_of_heat_carrying_phonons_scattering": 20, "tunnelling_percent_of_conductivity": 28}, "structure": {"cell": {"a": 6.677, "b": 13.315, "c": 6.311}, "sites": [["Mg", "8f", 0, 0.1072, 0.1345], ["Se", "8f", 0, 0.1296, 0.6023], ["O", "8f", 0, 0.0517, 0.8075], ["O", "8f", 0, 0.2413, 0.7043], ["O", "16g", 0.1879, 0.1099, 0.4395]], "relaxed_in": "r²SCAN", "starting_structure": "a guess, made by putting other elements into another crystal's structure, and relaxing or resizing it with learned potentials"}, "ground_state": {"method": "r²SCAN", "program": "dft", "energy_above_hull_meV_per_atom": 59, "magnetic_order": "none"}, "notes_on_the_results": {"notes": ["The conductivity would be 22% higher without four-phonon scattering, and unchanged in the relaxation-time approximation.", "Our own correction for the longest sound waves, which phono3py's mesh samples poorly, gives 11% of the conductivity.", "The grains' walls are taken to scatter every phonon. The conductivity in grains includes 0.63 W/(m K) of tunnelling, which was calculated again with the walls' scattering added to the modes' widths. The values by axis within one grain include tunnelling.", "Tunnelling isn't calculated again for the mean values without four-phonon scattering and with one isotope of each element, but is held at 0.63 W/(m K).", "By the fitted force constants, the lowest optical mode at Γ is 74 cm⁻¹, with 95% of its kinetic energy on O (55% on O3 and 36% on O2); and the lowest mode of the waves that double the cell, at the zone-boundary point q = (1, 0, 0) ≡ (0, 1, 0), is 52 cm⁻¹, moving the atoms mostly along a, with 47% of its kinetic energy on Se, 38% on O (18% on O2 and 16% on O3) and 15% on Mg. A mode can be low because its atoms are heavy, so these shares needn't show which atom is held most loosely.", "At 300 K its phonons are strongly damped. Heat then also shifts their frequencies, which is left out, and can change the value by a third or more.", "A separate calculation of its harmonic spectrum, by frozen waves, found no imaginary mode at its own wavevectors.", "The remaining notes are on the crystal's structure and ground state.", "The crystal lies 59 meV per atom above another structure of this formula, one from the Materials Project in space group Cmcm."]}, "run_times": {"this_property": ["Drawing of randomly displaced supercells: 3 s on 4 vCPUs (AMD EPYC).", "r²SCAN single point, 48 runs: from 5 s (120 atoms, 2 k-points) to 17 s (120 atoms, 2×2×2 k-mesh) on 16 vCPUs (AMD EPYC), summing to 5.8 min.", "r²SCAN single point, 14 runs: from 7 s (72 atoms, 2 k-points) to 11 s (72 atoms, 4 k-points) on 4 vCPUs (AMD EPYC), summing to 2.3 min.", "r²SCAN DFPT permittivity and Born charges with their ground state (24 atoms, 36 k-points, further k-points of its own for the field's response): 11 s on 16 vCPUs (AMD EPYC).", "phono3py and FourPhonon, phonon Boltzmann transport with three-phonon scattering and randomly sampled four-phonon processes, after a fit of force constants to given forces (24 atoms, 294 three-phonon q-points): 4.7 min on 16 vCPUs (AMD EPYC).", "Together these used 3.0 vCPU-hours."]}}